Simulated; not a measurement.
{"formula": "K2Yb2BiP", "space_group": "P4mm", "property": "a calculation that gave no result", "of": {"calculation": "an absorption spectrum with spin–orbit coupling", "settings": {"gap": "HSE06", "wavelength": 589, "thickness": 500}}, "method": {"name": "an absorption spectrum with spin–orbit coupling, for the crystal as relaxed in r²SCAN+rVV10", "program": "dft"}, "notes": ["The remaining notes are on the crystal's structure and ground state.", "r²SCAN binds trivalent Yb too weakly, by about 0.6 eV for each Yb atom beyond its usual error, and divalent YbCl₂ by 0.4, in our tests against measurement. It also puts Yb's filled 4f levels too high, which narrows the gap of a compound of divalent Yb or closes it.", "The ground state's two gaps alone don't show whether spin–orbit coupling has inverted the bands.", "Without spin–orbit coupling, the gap in r²SCAN+rVV10 of a compound of Pb, Bi or Po can be far wider than the real one, as it is in PbTe and Bi₂Te₃.", "With spin–orbit coupling a gap in r²SCAN+rVV10 is usually too narrow, unless the bands are inverted, so it needn't be nearer the real one than the gap without."], "structure": {"cell": {"a": 5.062, "c": 8.076}, "sites": [["K", "1a", 0, 0, 0], ["K", "1b", 0.5, 0.5, 0.2552], ["Yb", "2c", 0.5, 0, 0.6554], ["Bi", "1a", 0, 0, 0.4217], ["P", "1b", 0.5, 0.5, 0.818]], "relaxed_in": "r²SCAN+rVV10", "starting_structure": "a calculated one from the Open Quantum Materials Database"}, "ground_state": {"method": "r²SCAN+rVV10", "program": "dft", "energy_above_hull_meV_per_atom": 132, "magnetic_order": "none"}, "notes_on_the_results": {"notes": ["With spin–orbit coupling r²SCAN's bands have no gap, against 0.11 eV without it, and a metal's spectrum with the coupling hasn't been set up here."]}, "run_times": {"this_calculation": ["r²SCAN single point, 2 runs (6 atoms): 10 s (75 k-points) and 19 s (192 k-points) on 4 vCPUs (Intel Xeon).", "r²SCAN single point with band energies, 2 runs (6 atoms, 100 k-points): 17 s (bands at 20 k-points) and 30 s (bands at 73 k-points) on 4 vCPUs (Intel Xeon).", "r²SCAN+SOC single point with band energies (6 atoms, 72 k-points, with a search for the band edges over many further k-points): 13 s on 16 vCPUs (Intel Xeon).", "Together these used 8.5 vCPU-minutes."]}}